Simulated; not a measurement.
{"formula": "ZnSe", "space_group": "P6_3mc", "property": "large polarons", "method": {"name": "r²SCAN, by Fröhlich's model and Feynman's solution of it, from the band masses, the Born charges and the vibrations at Γ", "program": "dft", "known_error": "In our tests on six simple semiconductors and halides, the electrons' coupling lay within 20% of the value that follows from measurements in five (listed by Devreese, arXiv:cond-mat/0004497) and was half of it in CuCl (whose measured phonon we took from memory), and holes, edges of d or f bands and compounds of Pb, Bi or Po weren't tested."}, "notes": ["Spin–orbit coupling is left out. Where an edge is made of the levels of Se, other than s levels, it can change that carrier's mass severalfold, and the other values change with the mass.", "Masses are in electron masses, at the polar phonons' energy from each band edge, and α is the Fröhlich coupling. The model leaves out short-range forces, which can trap a carrier whatever its α.", "The remaining notes are on the crystal's structure and ground state.", "A crystal with this formula and space group has been made, but this one began from another, predicted structure, and needn't have the same arrangement of atoms.", "The gap in r²SCAN is typically 20 to 30% too narrow, by our tests."], "structure": {"cell": {"a": 4.005, "c": 19.65}, "sites": [["Zn", "2a", 0, 0, 0], ["Zn", "2b", "1/3", "2/3", 0.1669], ["Zn", "2b", "1/3", "2/3", 0.8333], ["Se", "2a", 0, 0, 0.1251], ["Se", "2b", "1/3", "2/3", 0.2917], ["Se", "2b", "1/3", "2/3", 0.9581]], "relaxed_in": "r²SCAN", "starting_structure": "a calculated one from the Alexandria database"}, "values": {"electron_frohlich_coupling": 0.379, "electron_polaron_binding_meV": 12, "electron_polaron_mass_m_e": 0.14, "hole_frohlich_coupling": 0.868, "hole_polaron_binding_meV": 27, "hole_polaron_mass_m_e": 1.1, "mean_longitudinal_polar_phonon_meV": 31}, "ground_state": {"method": "r²SCAN", "program": "dft", "energy_above_hull_meV_per_atom": 0, "magnetic_order": "none"}, "notes_on_the_results": {"notes": ["ε∞ is 6.37 and ε₀ is 9.40, and 1/ε∞ − 1/ε₀, as a mean over directions, is 0.0506. The longitudinal polar modes that screen most lie at about 31 meV.", "Electrons, at Γ: the conductivity mass is 0.13, and α uses ⟨√m⟩² = 0.13. Summed over the polar modes, α is 0.38, and with a mean phonon of 31 meV the length √(ħ/2mω) is 31.2 Å. The polaron is bound by 11.7 meV, and its mass is 0.14.", "Holes, at Γ: the conductivity mass is 0.95, and α uses ⟨√m⟩² = 0.67, over 3 bands. Summed over the polar modes, α is 0.87, and with a mean phonon of 31 meV the length √(ħ/2mω) is 13.6 Å. The polaron is bound by 27.0 meV, and its mass is 1.1. By direction and band, the masses run from about 0.11 to 1.4 or more, so one mass stands for them only roughly.", "Each band within 0.12 eV of an edge is calculated out to 0.4 Å⁻¹ from it, and interpolated smoothly between the calculated directions. The conductivity mass is from the carriers' mean squared speed in those bands, by Boltzmann's weights. Their kT is set to two fifths of the phonons' energy, so that a parabolic band's current would be carried at that energy.", "For the coupling and the range of masses, a band is taken as a parabola in each direction, which understates α and the polaron's mass where it flattens further out. Where it doesn't reach the phonons' energy, the parabola is fitted where it comes nearest to that, and is rough. In the coupling, a split-off band counts by its Boltzmann factor at 300 K, or is left out if it's over 0.04 eV away and flat in some direction. A polaron's mass is the conductivity mass times the factor that Feynman's whole solution gives for the ellipsoid that best fits its band."]}, "run_times": {"this_property": ["r²SCAN DFPT Γ-point phonons, permittivity and Born charges with their ground state (12 atoms, 98 k-points, 200-point k-mesh for the density and further k-points of its own for the field's response): 82 s on 16 vCPUs (AMD EPYC).", "r²SCAN single point with band energies (12 atoms, 72 k-points, bands at 42 k-points): 20 s on 4 vCPUs (AMD EPYC).", "Together these used 23 vCPU-minutes."]}}